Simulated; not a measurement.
{"formula": "CaCo2Ge2", "space_group": "I4/mmm", "property": "relaxed structure and formation energy", "method": {"name": "r²SCAN", "program": "dft", "known_error": "On magnetic metals in our tests, it missed measured formation enthalpies by 0.08 eV per atom and volumes by 2% on average."}, "notes": ["A learned potential took the relaxation's first steps, and DFT finished it. No distortion of lower symmetry was looked for, except any that an order of spins or orbitals brings, so the crystal may be unstable against one.", "The hull is built from a list of measured and predicted phases of these elements, in the same method. Most of those were relaxed by a learned potential and then loosely by DFT, which in a few left the potential's cell as it was.", "In our tests the cohesive energies of 22 transition metals missed by 0.4 eV per atom on average, and a compound carries its elements' errors in proportion.", "The states at the Fermi level are averaged over about 0.1 eV.", "The formation energy is relative to fcc Ca, ferromagnetic fcc Co (lower in r²SCAN than its usual form) and diamond Ge.", "Our list of phases has no other structure of this formula, so none was compared.", "r²SCAN puts the magnetic metals Cr, Fe and Co too low in energy beside many of their compounds, so one that has been made can seem unstable, most of all where that element is among its competing phases. In our tests, the formation energies of CoSb, Co₂P, Zr₂Co, HfCo₂, FeGe, FeSi and Cr₃Si lay about 0.1 to 0.2 eV per atom above measured ones, but those of Pt's alloys with Cr or Fe (CrPt₃, FePt, FePt₃ and Fe₃Pt) lay about as far below."], "caution": "Some of these results are doubtful; see the notes after them.", "values": {"formation_energy_eV_per_atom": -0.399, "energy_above_hull_meV_per_atom": 0, "cohesive_energy_eV_per_atom": 4.26, "band_gap_eV": 0.0, "states_at_fermi_level_per_eV_per_atom": 0.35, "unenhanced_sommerfeld_coefficient_mJ_per_K2_per_mol_of_atoms": 0.82, "density_g_per_cm3": 6.29, "volume_Å3_per_atom": 16.0, "magnetic_order": "antiferromagnetic", "kind_of_order_is_decided_in_this_method": false, "net_moment_μB_per_formula_unit": 0.0, "dimensions_of_bonding": 3, "is_polar": false, "nearest_neighbours_Å": {"Co–Ge": 2.32, "Ca–Ge": 3.1}, "neighbours": {"Ca": "8 Ge at 3.10 Å and 8 Co at 3.24 Å", "Co": "4 Ge at 2.32 Å, 4 Co at 2.79 Å and 4 Ca at 3.24 Å", "Ge": "4 Co at 2.32 Å, 1 Ge at 2.71 Å and 4 Ca at 3.10 Å"}, "shortest_distances_of_other_pairs_Å": {"Ca–Ca": 3.95}, "lowest_mixture_of_other_formulas": [{"formula": "CaGe", "space_group": "Cmcm", "share_of_atoms": 0.4, "formation_energy_eV_per_atom": -0.757, "structure_is_from": "the Materials Project"}, {"formula": "CoGe", "space_group": "Pnma", "share_of_atoms": 0.4, "formation_energy_eV_per_atom": -0.104, "structure_is_by_analogy": true}, {"formula": "Co", "share_of_atoms": 0.2}], "energy_above_that_mixture_meV_per_atom": -54}, "structure": {"cell": {"a": 3.946, "c": 10.278}, "sites": [["Ca", "2a", 0, 0, 0], ["Co", "4d", 0, 0.5, 0.25], ["Ge", "4e", 0, 0, 0.368]], "relaxed_in": "r²SCAN", "before_relaxation": {"source": "a calculated one from the Materials Project", "space_group": "I4/mmm", "cell": {"a": 3.941, "c": 10.277}, "sites": [["Ca", "2a", 0, 0, 0], ["Co", "4d", 0, 0.5, 0.25], ["Ge", "4e", 0, 0, 0.3671]]}}, "notes_on_the_results": {"notes": ["The relaxed crystal is itself among the listed phases, one from the Materials Project, and the Materials Project or the COD lists a sample in its space group.", "The magnetic order is undecided, since the lowest states are too close to rank with confidence. DFT often gives a metal weak moments that the real one lacks, so this one's may not be real."]}, "run_times": {"relaxation_and_ground_state": ["r²SCAN single point, 12 runs: from 2 s (5 atoms, 400 k-points, light settings) to 2.3 min (10 atoms, 200 k-points, spin-polarised, light settings) on 4 vCPUs, summing to 8.5 min.", "r²SCAN single point, 3 runs (10 atoms, spin-polarised): from 23 s (600 k-points) to 27 s (288 k-points, light settings) on 16 vCPUs, summing to 77 s.", "r²SCAN relaxation (5 atoms, 512 k-points, 5 steps): 21 s on 4 vCPUs (AMD EPYC).", "r²SCAN relaxation (10 atoms, 600 k-points, spin-polarised, 5 steps): 70 s on 16 vCPUs (Intel Xeon).", "r²SCAN single point with band energies (10 atoms, 600 k-points, bands at 149 k-points, spin-polarised): 47 s on 16 vCPUs (AMD EPYC).", "Together these used 87 vCPU-minutes."]}}